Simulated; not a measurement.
{"material": "amorphous SiO₂/largely crystalline HfO₂ with an oxide layer of 50% Ca and 50% U", "family": "dipole layers between amorphous silica and largely crystalline hafnia", "design": {"dopant": "U", "codopant": "Ca", "share": 50}, "added_cations_1e14_per_cm2": {"Ca": 3.63, "U": 3.63}, "method": "Learned potentials made this structure. NEP89 quenched the two films, and PET-MAD relaxed them, and then, with every mass set to 25 u, melted the middle of the stack at 5000 K, held it at 3200 K for 4.5 ps, cooled it to 1400 K in 9 ps and then to 100 K, and relaxed it. r²SCAN at 500 eV (PAW, Γ point, dipole correction) then relaxed it for up to 12 steps, towards 0.12 eV/Å. Atoms tagged 0 stayed where the potentials put them, and those tagged 2 moved as one body. The undoped stacks' and crystalline oxides' values were calculated beforehand in the DFT code, with the same PAW files. A threshold shift is the vacuum step of a blank, which is the same stack with a layer of HfO₂, less this stack's.", "check_against_measurements": "This method missed its check: for six elements, differences between mean shifts were 0.32 V off, where 0.25 was allowed and predicting no change gives 0.44. That supports a large change's direction, and not its size. The other quantities are unchecked. No measured shift was compared for Ca. No measured shift was compared for U.", "limits": "There is no silicon channel, gate metal or fixed charge, and the layer was put at the interface by hand. The potentials have no explicit long-range electrostatics. PET-MAD's energies favour large dipoles more than r²SCAN's do, so it probably exaggerates differences between layers. The slab's free faces can set its gap. The melt's height is fixed by an assumed volume for each oxide, which the added thickness mostly repeats.", "note": "This is one small glass. Its step scatters from glass to glass by 0.6 to 1.2 V, depending on the layer, so only the mean of many is a prediction. A state's shares are as the DFT code divides it among the atoms, and another division would give other shares.", "zero_of_the_shifts": "The blank only adds HfO₂ to HfO₂, which should shift nothing, yet its vacuum step lies 0.26 ± 0.05 V from that of the stack with no layer, for an unknown cause. So the zero of these shifts is unsure by about that much, and those from the blank were mostly more negative than the measured ones.", "threshold_shift_of_all_cells_V": {"mean": -0.321, "standard_error": 0.074, "cells": 124, "mean_from_the_stack_with_no_layer": -0.041}, "r2SCAN": {"vacuum_step_hafnia_less_silica_eV": -1.842, "slab_gap_eV": 1.445, "highest_filled_state_shares": {"O": 0.94, "Si": 0.04, "Hf": 0.0, "Ca": 0.02, "U": 0.0}, "lowest_empty_state_shares": {"O": 0.08, "Si": 0.0, "Hf": 0.0, "Ca": 0.0, "U": 0.92}, "threshold_shift_V": 1.074, "largest_force_left_eV_per_angstrom": 0.063, "dopants": {"Ca": {"effective_coordination_number": 4.61, "oxygen_bond_angstrom": 2.331, "share_of_its_oxygens_on_Si": 0.53, "share_of_its_oxygens_on_Hf": 0.35}, "U": {"effective_coordination_number": 4.16, "oxygen_bond_angstrom": 1.987, "share_of_its_oxygens_on_Si": 0.44, "share_of_its_oxygens_on_Hf": 0.17}}, "Si_O_Si_bridges": 42, "oxygens_on_one_Si": 13, "O_O_bonds": 0}, "structure_from_the_learned_potentials": {"cell_angstrom": [10.5, 10.5, 30.0], "elements": "O Si Si O O Si Si O O Si O O O O O O Si Si O O O O O Si O O O O O Si O O Si Si Si O O O O O Si O Si O O Si O Si O O O O O O Si Si Si O Si O Si O O O O O Si Si Si O O O O O Hf O O O O O Hf O Hf O Hf O O O O Hf O O O O O Hf O Hf Hf O Hf O O Hf Hf O O O O Hf O O Hf O O Hf Hf O Hf Hf O Hf Hf O O O Hf O O O O Hf O Hf O O Hf Hf O O O O O O Ca O O O O O O Ca U O U O Ca O O O U O O U O O O Ca", "tags": "100010010110110111110011000011111010011100101100100110011100101100100111222212212121221211222221122221211212112212211212111111212112211222111111111111111111111111111111", "positions_angstrom": [[7.92, 0.676, 13.472], [0.858, 0.258, 6.744], [0.683, 7.931, 6.396], [0.767, 7.976, 8.026], [4.646, 0.362, 11.768], [5.648, 7.048, 6.651], [1.409, 3.101, 6.809], [4.669, 0.128, 14.233], [6.904, 7.275, 5.598], [5.087, 1.804, 11.168], [9.402, 5.018, 14.678], [8.52, 2.298, 8.272], [5.959, 2.997, 19.068], [2.441, 3.452, 14.371], [2.857, 6.079, 8.116], [3.577, 8.866, 12.334], [5.982, 6.322, 17.23], [3.472, 10.409, 13.11], [10.031, 8.556, 9.897], [5.502, 2.619, 12.567], [10.346, 3.455, 6.551], [1.143, 9.414, 5.862], [1.134, 2.102, 10.597], [9.025, 10.246, 12.787], [4.306, 6.373, 5.995], [8.108, 4.556, 7.05], [7.948, 8.412, 7.683], [8.141, 2.042, 5.798], [8.153, 9.029, 12.131], [7.709, 2.627, 9.679], [0.259, 2.8, 12.832], [2.028, 9.235, 10.259], [8.2, 7.437, 12.526], [8.178, 8.204, 6.062], [2.418, 8.196, 11.427], [1.36, 10.481, 8.267], [1.685, 6.778, 5.868], [3.828, 2.292, 10.208], [6.382, 9.355, 9.646], [9.776, 4.948, 17.182], [8.206, 0.493, 6.352], [6.148, 6.028, 7.799], [10.261, 2.114, 11.432], [6.993, 0.261, 7.447], [1.837, 4.565, 16.881], [0.96, 8.666, 13.863], [1.627, 2.932, 8.396], [8.802, 3.104, 6.875], [9.85, 0.558, 11.657], [5.395, 8.51, 7.38], [6.852, 3.969, 9.301], [8.936, 2.824, 10.774], [2.963, 6.89, 10.661], [9.749, 0.4, 6.866], [2.838, 5.842, 6.522], [2.339, 2.885, 9.864], [9.688, 6.911, 9.983], [8.513, 6.136, 9.123], [6.639, 9.308, 8.115], [1.596, 1.596, 6.176], [1.546, 2.266, 13.731], [2.412, 4.269, 6.236], [6.719, 6.833, 12.421], [6.506, 1.719, 10.312], [9.667, 7.594, 5.873], [8.064, 9.692, 5.357], [2.2, 5.881, 9.621], [0.899, 9.18, 9.117], [7.376, 5.182, 8.367], [0.591, 6.09, 9.745], [10.114, 9.623, 13.833], [2.518, 4.439, 10.251], [4.547, 6.552, 22.831], [4.217, 8.301, 24.642], [3.068, 10.052, 24.216], [7.026, 4.802, 24.596], [8.727, 10.005, 18.949], [9.47, 8.304, 24.639], [7.069, 10.055, 22.637], [0.664, 1.269, 20.949], [0.405, 1.302, 23.11], [8.734, 3.023, 18.924], [5.662, 4.801, 23.118], [6.048, 10.183, 18.943], [3.072, 3.051, 24.214], [1.774, 4.807, 24.592], [3.544, 10.144, 18.989], [7.074, 6.546, 22.635], [3.51, 3.104, 18.779], [7.362, 10.046, 20.526], [4.545, 3.052, 22.823], [4.543, 10.054, 22.832], [9.796, 6.555, 22.826], [1.772, 1.302, 24.582], [9.469, 4.807, 24.643], [2.074, 10.092, 20.506], [0.668, 8.379, 20.962], [8.325, 6.552, 24.219], [5.66, 1.304, 23.121], [9.467, 1.298, 24.638], [8.323, 3.053, 24.224], [2.31, 9.144, 16.795], [1.819, 3.056, 22.63], [2.043, 3.093, 20.504], [4.712, 4.748, 19.325], [7.075, 3.052, 22.638], [3.172, 8.385, 20.747], [9.795, 3.056, 22.834], [0.712, 3.026, 19.031], [9.903, 1.342, 19.271], [9.789, 10.052, 22.821], [7.028, 8.302, 24.588], [9.957, 4.797, 19.231], [1.819, 10.049, 22.629], [1.824, 6.551, 22.63], [7.372, 3.048, 20.5], [7.417, 6.494, 20.539], [4.214, 1.306, 24.642], [4.631, 8.461, 19.224], [3.071, 6.551, 24.217], [3.213, 4.757, 20.727], [4.703, 1.343, 19.365], [2.159, 6.577, 20.504], [6.383, 5.978, 18.806], [0.705, 4.802, 20.958], [0.784, 10.065, 18.906], [0.41, 4.806, 23.115], [3.766, 6.603, 19.142], [1.776, 8.304, 24.586], [0.812, 6.61, 19.04], [8.468, 8.307, 20.798], [8.323, 10.051, 24.218], [7.025, 1.306, 24.597], [9.944, 8.261, 19.313], [5.932, 8.23, 20.795], [4.216, 4.798, 24.637], [0.409, 8.305, 23.111], [5.657, 8.303, 23.118], [8.498, 4.759, 20.756], [3.21, 1.39, 20.734], [8.825, 6.581, 19.081], [5.906, 1.262, 20.995], [9.45, 8.152, 17.02], [5.941, 4.821, 20.994], [7.374, 9.455, 17.119], [6.779, 0.724, 15.984], [4.756, 2.699, 15.792], [4.786, 5.192, 17.093], [8.444, 1.285, 20.752], [5.586, 7.907, 17.393], [1.171, 7.947, 12.419], [9.483, 3.004, 15.85], [9.511, 6.521, 15.843], [2.581, 1.466, 16.906], [6.189, 1.586, 14.375], [8.579, 7.36, 14.105], [5.774, 8.809, 11.524], [2.538, 1.271, 12.894], [7.141, 6.15, 16.13], [10.098, 1.101, 17.144], [3.206, 3.535, 16.399], [9.242, 6.695, 11.539], [0.751, 1.577, 14.979], [1.212, 0.04, 16.559], [0.741, 7.558, 14.999], [2.195, 9.695, 14.168], [7.385, 3.108, 14.738], [7.054, 5.215, 14.011]]}, "structure_after_r2SCAN": {"cell_angstrom": [10.5, 10.5, 30.0], "elements": "O Si Si O O Si Si O O Si O O O O O O Si Si O O O O O Si O O O O O Si O O Si Si Si O O O O O Si O Si O O Si O Si O O O O O O Si Si Si O Si O Si O O O O O Si Si Si O O O O O Hf O O O O O Hf O Hf O Hf O O O O Hf O O O O O Hf O Hf Hf O Hf O O Hf Hf O O O O Hf O O Hf O O Hf Hf O Hf Hf O Hf Hf O O O Hf O O O O Hf O Hf O O Hf Hf O O O O O O Ca O O O O O O Ca U O U O Ca O O O U O O U O O O Ca", "tags": "100010010110110111110011000011111010011100101100100110011100101100100111222212212121221211222221122221211212112212211212111111212112211222111111111111111111111111111111", "positions_angstrom": [[7.878, 0.674, 13.434], [0.858, 0.258, 6.744], [0.683, 7.931, 6.396], [0.767, 7.976, 8.026], [4.651, 0.348, 11.825], [5.648, 7.048, 6.651], [1.409, 3.101, 6.809], [4.585, 0.047, 14.282], [6.904, 7.275, 5.598], [5.048, 1.778, 11.16], [9.288, 5.002, 14.676], [8.52, 2.298, 8.272], [5.776, 2.964, 19.069], [2.234, 3.338, 14.438], [2.857, 6.079, 8.116], [3.553, 8.833, 12.328], [5.825, 6.292, 17.228], [3.407, 10.346, 13.134], [10.028, 8.558, 9.9], [5.425, 2.638, 12.552], [10.346, 3.455, 6.551], [1.143, 9.414, 5.862], [1.082, 2.095, 10.589], [8.945, 10.216, 12.717], [4.306, 6.373, 5.995], [8.108, 4.556, 7.05], [7.948, 8.412, 7.683], [8.141, 2.042, 5.798], [8.04, 8.995, 12.109], [7.678, 2.613, 9.663], [0.158, 2.715, 12.823], [2.02, 9.209, 10.268], [8.13, 7.405, 12.499], [8.178, 8.204, 6.062], [2.409, 8.146, 11.413], [1.36, 10.481, 8.267], [1.685, 6.778, 5.868], [3.775, 2.239, 10.218], [6.39, 9.376, 9.646], [9.61, 4.914, 17.158], [8.206, 0.493, 6.352], [6.148, 6.028, 7.799], [10.194, 2.073, 11.399], [6.993, 0.261, 7.447], [1.733, 4.506, 16.891], [0.893, 8.59, 13.801], [1.627, 2.932, 8.396], [8.802, 3.104, 6.875], [9.769, 0.513, 11.574], [5.395, 8.51, 7.38], [6.852, 3.969, 9.301], [8.884, 2.814, 10.77], [3.003, 6.868, 10.64], [9.749, 0.4, 6.866], [2.838, 5.842, 6.522], [2.303, 2.868, 9.869], [9.686, 6.914, 9.987], [8.511, 6.132, 9.133], [6.639, 9.308, 8.115], [1.596, 1.596, 6.176], [1.404, 2.141, 13.742], [2.412, 4.269, 6.236], [6.662, 6.78, 12.352], [6.46, 1.719, 10.296], [9.667, 7.594, 5.873], [8.064, 9.692, 5.357], [2.204, 5.863, 9.616], [0.899, 9.18, 9.117], [7.376, 5.182, 8.367], [0.599, 6.1, 9.765], [10.048, 9.531, 13.71], [2.503, 4.42, 10.259], [4.368, 6.524, 22.821], [4.038, 8.274, 24.632], [2.889, 10.024, 24.206], [6.846, 4.774, 24.585], [8.541, 9.972, 18.938], [9.291, 8.277, 24.629], [6.889, 10.028, 22.626], [0.484, 1.234, 20.927], [0.225, 1.274, 23.099], [8.543, 3.007, 18.919], [5.482, 4.773, 23.107], [5.867, 10.158, 18.92], [2.892, 3.024, 24.203], [1.594, 4.78, 24.582], [3.357, 10.117, 18.988], [6.895, 6.518, 22.624], [3.327, 3.058, 18.766], [7.18, 10.015, 20.515], [4.365, 3.024, 22.813], [4.364, 10.027, 22.821], [9.616, 6.528, 22.816], [1.593, 1.274, 24.572], [9.29, 4.78, 24.632], [1.896, 10.065, 20.497], [0.496, 8.361, 20.936], [8.145, 6.524, 24.209], [5.48, 1.276, 23.11], [9.288, 1.27, 24.627], [8.143, 3.025, 24.214], [2.134, 9.137, 16.78], [1.64, 3.028, 22.619], [1.861, 3.062, 20.493], [4.532, 4.72, 19.323], [6.895, 3.025, 22.628], [3.0, 8.358, 20.739], [9.616, 3.028, 22.824], [0.523, 3.0, 19.026], [9.71, 1.324, 19.266], [9.61, 10.024, 22.811], [6.849, 8.274, 24.578], [9.774, 4.77, 19.232], [1.64, 10.021, 22.618], [1.644, 6.524, 22.619], [7.189, 3.027, 20.492], [7.243, 6.47, 20.532], [4.034, 1.279, 24.631], [4.443, 8.434, 19.217], [2.892, 6.523, 24.207], [3.036, 4.721, 20.715], [4.52, 1.309, 19.372], [1.981, 6.548, 20.491], [6.205, 5.946, 18.804], [0.528, 4.783, 20.938], [0.61, 10.05, 18.868], [0.231, 4.778, 23.104], [3.578, 6.574, 19.133], [1.597, 8.276, 24.576], [0.636, 6.581, 19.021], [8.294, 8.279, 20.79], [8.143, 10.024, 24.208], [6.846, 1.278, 24.586], [9.758, 8.225, 19.301], [5.756, 8.21, 20.775], [4.036, 4.77, 24.626], [0.229, 8.278, 23.101], [5.478, 8.276, 23.107], [8.324, 4.741, 20.748], [3.034, 1.365, 20.739], [8.638, 6.558, 19.049], [5.73, 1.222, 20.985], [9.367, 8.165, 17.009], [5.764, 4.798, 20.98], [7.182, 9.433, 17.109], [6.745, 0.718, 15.905], [4.618, 2.578, 15.788], [4.646, 5.149, 17.07], [8.263, 1.259, 20.736], [5.407, 7.87, 17.392], [1.173, 7.829, 12.393], [9.317, 2.934, 15.799], [9.397, 6.49, 15.845], [2.318, 1.427, 16.876], [6.084, 1.541, 14.312], [8.444, 7.316, 14.102], [5.703, 8.742, 11.465], [2.453, 1.194, 12.912], [7.002, 6.154, 16.133], [9.884, 1.081, 17.137], [3.082, 3.443, 16.419], [9.224, 6.701, 11.547], [0.54, 1.402, 14.916], [0.953, -0.048, 16.566], [0.608, 7.513, 14.966], [2.129, 9.594, 14.145], [7.217, 3.101, 14.708], [6.89, 5.215, 13.987]]}, "run_times": ["melt and quench of 2 cells with the learned potential PET-MAD, 64 runs (168 atoms): 3,967 to 7,503 s each on 4 vCPUs (AMD EPYC).", "r²SCAN relaxation, 128 runs (168 atoms): 435 to 2,648 s each on 16 vCPUs (AMD EPYC, Intel Xeon).", "HSE06 single point, 4 runs (168 atoms): 721 to 2,052 s each on 16 vCPUs (AMD EPYC, Intel Xeon)."]}